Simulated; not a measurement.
{"formula": "Zr6NbZn", "space_group": "Fmmm", "property": "electric field gradients and quadrupole couplings", "method": {"name": "r²SCAN", "program": "dft", "known_error": "In our tests on 74 crystals, 83 quadrupole couplings of various elements lay typically 10% from the measured ones, and within 25% four times in five, though small ones can be far off."}, "notes": ["The gradients are for atoms at rest. Vzz is the tensor's principal value of largest size. A coupling is the size of eQVzz/h, for the isotope's tabulated quadrupole moment Q (Stone, IAEA, INDC(NDS)-0833, 2021). A site's number counts its element's sites in the structure's order."], "caution": "Some of these results are doubtful; see the notes after them.", "values": {"sites": {"Zr1": {"Vzz_1e21_V_per_m2": -3.7, "asymmetry": 0.48, "isotope": "91Zr", "quadrupole_coupling_size_MHz": 15.7, "highest_NQR_line_MHz": 4.53}, "Zr2": {"Vzz_1e21_V_per_m2": -3.23, "asymmetry": 0.46, "isotope": "91Zr", "quadrupole_coupling_size_MHz": 13.7, "highest_NQR_line_MHz": 3.97}, "Nb": {"Vzz_1e21_V_per_m2": 3.4, "asymmetry": 0.57, "Vzz_axis": "along a (towards a neighbouring Zn)", "isotope": "93Nb", "quadrupole_coupling_size_MHz": 26.3, "highest_NQR_line_MHz": 4.27}, "Zn": {"Vzz_1e21_V_per_m2": 0.43, "asymmetry": 0.94, "isotope": "67Zn", "quadrupole_coupling_size_MHz": 1.26, "highest_NQR_line_MHz": 0.337}}}, "structure": {"cell": {"a": 6.346, "b": 8.548, "c": 12.555}, "sites": [["Zr", "8i", 0, 0, 0.2539], ["Zr", "16j", 0.25, 0.25, 0.1173], ["Nb", "4a", 0, 0, 0], ["Zn", "4b", 0, 0, 0.5]], "relaxed_in": "r²SCAN", "starting_structure": "a calculated one from the Alexandria database"}, "ground_state": {"method": "r²SCAN", "program": "dft", "energy_above_hull_meV_per_atom": 124, "magnetic_order": "none"}, "notes_on_the_results": {"notes": ["By Löwdin's projections, Nb's d orbitals hold 4.46 electrons, and dxy + dx²−y² − (dxz + dyz)/2 − dz² is +0.10, with z along the axis of Vzz. These counts move charge from anions to cations, so they compare only between sites with like neighbours, and to about 0.03 electron. A positive imbalance makes Vzz more positive, but uneven p orbitals, which aren't counted, often outweigh it.", "At Zr1, Zr2 and Zn, a coarser mesh of k-points may change the gradient by up to a quarter, or by 0.04 × 10²¹ V/m² where it is small.", "Where the asymmetry is near 1, Vzz's sign and axis say little.", "The remaining notes are on the crystal's structure and ground state.", "Started from a learned potential's guess instead, DFT relaxes the crystal into another form, with space group I4/mmm and 21.23 Å³ per atom, which is 55 meV per atom lower, and which the energy above the hull doesn't count."]}, "run_times": {"this_property": ["r²SCAN single point with electric field gradients, 2 runs (8 atoms): 11 s (1,152 k-points) and 23 s (2,560 k-points) on 16 vCPUs (AMD EPYC).", "r²SCAN single point (8 atoms, 512 k-points): 30 s on 4 vCPUs (AMD EPYC).", "Together these used 11 vCPU-minutes."]}}